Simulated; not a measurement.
{"property": "core-level binding energies and their shifts (XPS)", "surface": "bare Si(100), with buckled dimers (p(2×2))", "species": "H2S (hydrogen sulfide), adsorbed whole. Its S is bonded to 1 Si of the surface.", "structure_from": "r²SCAN+rVV10 in our DFT code relaxed it, after a search with a learned potential. It's the lowest structure found in which the adsorbate stays whole, but the search also met a lower product of a reaction. In that functional it lies at -1.01 eV from the clean slab and the free adsorbate.", "series": ["Core levels after adsorption of the hydrides of Si, P, S and Cl on bare Si(100), with buckled dimers (p(2×2)), changing the element", "Core levels after adsorption of the hydrides of group 16 on bare Si(100), with buckled dimers (p(2×2)), changing the element", "Core levels after adsorption of H2S and the thiols, RSH, on bare Si(100), with buckled dimers (p(2×2)), changing the group R", "Core levels after adsorption of H2S on the bare (100) faces of group IV, changing the crystal", "Core levels after adsorption of H2S on Si(100), changing how the surface is ended"], "slab": "The slab was cut from the bulk crystal, with 7 atomic layers and an H-capped back. The lowest 2 layers and their H are held. Here its cell has 56 Si, 18 H and S in all, on 1.18 nm², which makes 0.85 of the added species per nm². The p(2×2) buckling stands in for the real face's closely related c(4×2).", "definition": "A binding energy is the energy that takes one electron out of that atom's core shell, with the other electrons relaxed and the nuclei held, as in the main line of an X-ray photoelectron spectrum (XPS). It counts from the clean face's vacuum level, with the substrate's own lines held where they are on the clean face, as spectra are aligned in practice. A measured spectrum counts from the sample's Fermi level, and so lies several eV lower, so it's the distances between the lines here, the substrate's included, that compare with one. A shift is this line less the other, so that a positive one is a higher binding energy. Its initial-state part is the change in the depth of the shell's Kohn–Sham level without a hole, and its final-state part is the rest, which is negative where the hole is better screened. Satellites, multiplets and vibrations are left out.", "method": "Plane-wave PAW DFT in VASP 6.6.1, in r²SCAN, HSE06 and PBEsol, all on that one structure, with a cutoff of 450 eV, real-space projectors, Gaussian smearing of 0.05 eV, a shifted 2×2 mesh, and the Coulomb kernel cut off across the vacuum. The PAW files are Si_GW, H and S_GW. Each energy is the difference of two self-consistent total energies, with and without the hole (ΔSCF). The hole is spherical and has no spin, and the rest of the core is frozen. The runs have no spin. The electron leaves the slab. Our own classical correction turns the thin slab, with a hole in every cell, into a thick solid with one hole. It treats the hole as a charge in a layered dielectric (after Komsa and Pasquarello, Phys. Rev. Lett. 110, 095505, 2013), whose permittivity is the slab's own answer to a field in r²SCAN. With a hole the bands' fillings are held, with few or no empty bands, so VASP's warnings of too few bands and of their order are expected. The energy is minimised until a step gains under 3 meV, or for at most 16 steps (twice, if those still gain over 30), in PBEsol from the ground state's orbitals, and then in each other functional from the last one's. That aims at the state which grows out of the ground state, though where the hole pulls an empty level down, electrons can drift into it. HSE06 took one point of that mesh, plus r²SCAN's change from there to the whole mesh. Charges are Bader's, from critic2, and count the hole's own. They're only a rough guide to a shift, since a hole makes its atom's basin swell, and the border between two atoms of one element moves easily. So a species' gain of Bader electrons overstates what the hole draws from the slab, most of all where its atom is bonded to the surface. A bond here is a distance within about 0.4 Å of the sum of two covalent radii.", "scale": "The calculation gives only differences, so each functional is made to match one measured line of each element, which no shift depends on: S 2p3/2 at 170.2 eV in H2S gas (as given by Jolly, 1980); Si 2p3/2 at 107.1 eV in SiH4 gas (our estimate from the 107.3 eV that Ozaki et al., 2016 give for Si 2p, which we take for the doublet's centre).", "known_errors": "Our lab check was on bare and ended faces of Si, Ge, diamond and SiC, small organic molecules on Si and Ge, and bare III–V faces. r²SCAN missed 31 measured shifts between two lines of one element in one sample by 0.12 eV on average, or 25% of their mean size (HSE06 by 0.12 eV and PBEsol by 0.14 eV), and by 0.6 at most, and had the right sign in 24 of the 25 of 0.2 eV or more. It missed 6 distances between lines of unlike elements by 0.17 eV on average, or 0.06% (HSE06 by 0.16 eV and PBEsol by 0.24 eV), and by 0.3 at most. In a change of those from one species or surface to another it missed by 0.23 eV, or 25% of the changes' mean size. That met our own marks. It had no case like this one, with such a species on this sort of substrate, so these values' errors may be larger. On the molecules by which we chose the PAW files, r²SCAN's shifts differed on average from those of all-electron PySCF, whose whole core relaxes, by 0.29 eV for S (6%; 6 molecules; 0.05 eV in the final-state part alone) and 0.18 eV for Si (7%; 6 molecules; 0.11 eV in the final-state part alone). In tests on a few insulators and semiconductors, a line moved by 0.03 eV on average and 0.16 at most with the holes twice as far apart, at the same coverage (21 holes, in PBEsol); by 0.03 eV on average and 0.10 at most with a thicker slab (9 holes, in PBEsol); by 0.01 eV on average and 0.08 at most with a finer k-mesh (15 holes, in PBEsol); by 0.03 eV on average and 0.13 at most with a cutoff of 600 eV and exact projectors (9 holes, in r²SCAN). No shift of a surface species from a free molecule was checked against measurements, and such a one also has the error of the face's vacuum level. The lines are for this coverage, and include the field of the species in the other cells. In three PBEsol tests outside metals, a quarter of the coverage moved a line by 0.14 to 0.37 eV, or 14 to 27% of the species' change to the vacuum level. A line also depends on its structure: bonds 0.02 Å shorter moved one molecule's Hf 4f by 0.22 eV.", "substrate": {"about": "Its own lines are of a hole on one atom near the clean slab's middle, which is only 4 Å under its outermost atoms, moved by their initial-state shifts to the mean of that element's atoms there.", "binding_energy_eV": {"Si 2p3/2": {"r²SCAN": 104.24, "HSE06": 104.29, "PBEsol": 104.34}}, "standard_deviation_of_those_atoms'_levels_in_r²SCAN_eV": {"Si": 0.17}, "electronic_permittivity_in_the_slab's_middle_in_r²SCAN": 12.8, "change_of_the_vacuum_level_from_the_clean_face's_in_r²SCAN_eV": -0.47}, "lines": [{"line": "S 2p3/2", "atom": "S1", "which_is": "S in H2S, bonded to 2 H, and to Si of the surface", "atoms_like_it_with_itself": 1, "bond_lengths_ang": {"H": [1.36, 1.37], "surface Si": [2.37]}, "height_over_the_clean_face's_outermost_heavy_atom_ang": 1.6, "binding_energy_eV": {"r²SCAN": 169.56, "HSE06": 169.64, "PBEsol": 169.36}, "shifts": [{"from": "free H2S's S bonded to 2 H", "eV": {"r²SCAN": -0.65, "HSE06": -0.56, "PBEsol": -0.84}, "initial-state_part_in_r²SCAN_eV": 2.67, "final-state_part_in_r²SCAN_eV": -3.32}], "in_r²SCAN": {"bader_charge_without_and_with_the_hole_e": [-0.15, -0.2], "species'_gain_of_bader_electrons_with_the_hole": 0.53, "correction_for_the_hole's_images_already_included_eV": 2.42}}, {"line": "Si 2p3/2", "atom": "Si2", "which_is": "surface Si bonded to 3 Si, and to S of the species", "atoms_like_it_with_itself": 1, "bond_lengths_ang": {"Si": [2.35, 2.36, 2.42], "species S": [2.37]}, "height_over_the_clean_face's_outermost_heavy_atom_ang": -0.5, "binding_energy_eV": {"r²SCAN": 104.94, "HSE06": 105.04, "PBEsol": 104.99}, "shifts": [{"from": "the substrate's own line", "eV": {"r²SCAN": 0.69, "HSE06": 0.74, "PBEsol": 0.65}, "initial-state_part_in_r²SCAN_eV": 0.62, "final-state_part_in_r²SCAN_eV": 0.07}], "in_r²SCAN": {"bader_charge_without_and_with_the_hole_e": [0.04, -0.8], "correction_for_the_hole's_images_already_included_eV": 2.28}}], "agreement_of_the_functionals": {"shifts_whose_sign_they_agree_on": 2, "shifts_whose_sign_they_disagree_on": 0, "their_mean_span": "0.19 eV, or 28% of the shifts' mean size"}, "clean_face's_top_atoms'_binding_energies_in_r²SCAN_eV": ["Si bonded to 3 Si, 0.0 Å deep: 103.74", "Si bonded to 4 Si, 1.5 Å deep: 104.27", "Si bonded to 3 Si, 0.7 Å deep: 104.46"], "structure": {"about": "In Å, with z along the outward normal. The atoms with lines are numbered, and the rest of the species and the slab's nearest atoms follow.", "cell_ang": [[10.872, 0.0, 0.0], [0.0, 10.872, 0.0], [0.0, 0.0, 21.0]], "atoms": ["S1 0.00 0.00 0.00", "Si2 0.90 -0.56 -2.12", "H -0.88 -1.06 -0.04", "H -0.95 0.89 -0.41", "Si -1.00 -1.46 -3.16", "Si 1.82 1.39 -3.07", "Si 2.57 -2.22 -1.55", "Si -1.92 -3.07 -1.65", "Si -2.83 3.19 -1.62", "Si 3.03 0.05 -4.58", "Si 0.33 -2.69 -4.63", "Si 1.69 -3.86 -3.06", "Si 4.21 -1.32 -3.04"]}, "run_times": ["the ground state of a slab in VASP, in PBEsol and then r²SCAN, with its answer to a field (75 atoms): 383 s on 16 vCPUs (AMD EPYC).", "the ground state of a slab in VASP, in PBEsol and then r²SCAN and then HSE06 (75 atoms): 448 s on 16 vCPUs (AMD EPYC).", "a core hole of a slab in VASP, in PBEsol and then r²SCAN, 2 runs (75 atoms): 153 to 449 s each on 16 vCPUs (Intel Xeon).", "a core hole of a slab in VASP, in PBEsol and then r²SCAN and then HSE06, 2 runs (75 atoms): 283 to 343 s each on 16 vCPUs (AMD EPYC)."]}